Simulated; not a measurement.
{"formula": "La3Y5S8", "space_group": "R-3m", "property": "band gap", "method": {"name": "HSE06, without phonons or spin–orbit coupling", "program": "dft", "known_error": "In our tests HSE06 closed several narrow gaps, of up to 0.3 eV, and an optical one of 0.75 eV. A zero can also be false where the real crystal has a lower symmetry."}, "notes": ["The calculation keeps the crystal's symmetry, so it could miss a gap that needs orbitals or charges to order, or atoms to pair."], "values": {"band_gap_eV": 0.0}, "structure": {"cell": {"a": 7.959, "c": 19.874}, "sites": [["La", "9d", 0.5, 0, 0.5], ["Y", "3a", 0, 0, 0], ["Y", "3b", 0, 0, 0.5], ["Y", "9e", 0.5, 0, 0], ["S", "6c", 0, 0, 0.2571], ["S", "18h", 0.1622, 0.8378, 0.5881]], "relaxed_in": "r²SCAN", "starting_structure": "a calculated one from the Alexandria database"}, "ground_state": {"method": "r²SCAN", "program": "dft", "energy_above_hull_meV_per_atom": 12, "band_gap_eV": 0.0, "magnetic_order": "none"}, "run_times": {"this_property": ["HSE06 single point with band energies (16 atoms, 50 k-points, bands at 9 k-points): 43 s on 16 vCPUs (AMD EPYC)."]}}